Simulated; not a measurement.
{"formula": "NaBaYWO6", "space_group": "F-43m", "property": "refractive index and optical absorption", "method": {"name": "r²SCAN by independent particles, moved to HSE06's gap, without excitons, local fields, phonons or spin–orbit coupling", "program": "dft", "known_error": "In our tests on 54 crystals with direct gaps over 1.2 eV, it missed the refractive index measured below the gap by 3% on average, while Abbe numbers were about a quarter too high, and absorption near the edge was often only half the measured."}, "notes": ["If p, d or f levels of W form a band edge, spin–orbit coupling mixes them, which can brighten a weak or forbidden transition, though not one that parity forbids.", "The onsets share the error of HSE06's gap. In our tests on 25 oxides of early transition metals to which it gave 2 to 4 eV, HSE06 missed the measured gap, mostly an edge of absorption, by 0.4 eV on average, and was usually too wide.", "The remaining notes are on the crystal's structure and ground state.", "The gap in r²SCAN is typically 20 to 30% too narrow, by our tests."], "values": {"refractive_index_at_long_wavelengths": 2.04, "electronic_permittivity": 4.14, "refractive_index_at_589_nm": 2.09, "abbe_number": 24, "onset_of_direct_absorption_at_1_per_μm_eV": 4.4, "onset_above_band_gap_eV": 0.47, "onset_of_direct_absorption_at_10_per_μm_eV": 4.62, "direct_absorption_at_589_nm_per_μm": 0, "efficiency_of_an_ideal_solar_cell_0.5_μm_thick_by_direct_absorption_percent": 0.0}, "structure": {"cell": {"a": 8.3}, "sites": [["Na", "4a", 0, 0, 0], ["Ba", "4b", 0.5, 0.5, 0.5], ["Y", "4c", 0.25, 0.25, 0.25], ["W", "4d", 0.75, 0.75, 0.75], ["O", "24g", 0.5186, 0.25, 0.25]], "relaxed_in": "r²SCAN", "starting_structure": "a calculated one from the Materials Project"}, "ground_state": {"method": "r²SCAN", "program": "dft", "energy_above_hull_meV_per_atom": 44, "magnetic_order": "none"}, "notes_on_the_results": {"notes": ["Every transition is moved up by 0.98 eV, which makes the least direct gap 3.96 eV, as in HSE06. The band gap in HSE06 is 3.93 eV, and without phonons nothing is absorbed between the two.", "The transition across r²SCAN's least direct gap, at X, is forbidden or nearly so: its Kane energy 2|p|²/m is under 0.01 eV. The first transition at that point whose mean Kane energy is 1 eV or more lies 0.67 eV higher.", "Direct absorption that is under 1 per μm, but can still matter in a thick piece, begins at the least direct gap of 3.96 eV.", "Up to 11 eV, the mean ε₂, smoothed by 0.1 eV, has peaks of 7.6 at 5.8 eV, 1.2 at 7.5 eV, 3.5 at 8.3 eV and 5.5 at 9.7 eV."]}, "run_times": {"this_property": ["HSE06 single point (10 atoms, 4×4×4 k-mesh): 11 s on 16 vCPUs (Intel Xeon).", "r²SCAN single point with independent-particle optics (10 atoms, 5×5×5 k-mesh, 86 bands, k·p interpolation between the k-points): 31 s on 4 vCPUs (Intel Xeon).", "r²SCAN single point with independent-particle optics (10 atoms, 5×5×5 k-mesh, 1 k-point for the optics, 32 empty bands): 6 s on 4 vCPUs (AMD EPYC).", "Together these used 5.4 vCPU-minutes."]}}